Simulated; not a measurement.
{"material": "amorphous Si₅₆Ca₃₅Al₉ oxynitride with 15% N", "family": "silicate glasses and oxynitrides", "design": {"base": "Si", "second": "Al", "second_percent": 9, "third": "Ca", "third_percent": 35, "fourth": null, "fourth_percent": 0, "nitrogen": 15}, "nominal_atomic_percent": {"Al": 3.61, "Ca": 14.04, "N": 8.98, "O": 50.9, "Si": 22.46}, "method": "One cell of this glass, which learned potentials quenched from the melt and DFT then relaxed. One cell's values scatter about the glass's. Springs kept the hot anions from pairing. So fast a quench leaves more disorder than a real glass has, and the composition may really crystallise or unmix. VASP then calculated the cells in r²SCAN+rVV10 at one k-point, without spin. A cell counts as relaxed if no force is over 0.15 eV/Å. A learned potential proposes how the ions follow a strain or a field, and directions in which it slides are pinned. That can leave one cell's modulus a fifth too high. The moduli are Voigt's averages, an upper bound. Neighbours are counted within 1.32 times the cation's usual distance to its three nearest anions, and their means are over the cations. The mean bond length averages each kind of bond's median. The formation energy is from the elements' crystals and molecules, whose runs had their own cutoff and k-meshes, with no correction. The electrons' responses are plain r²SCAN's. The spectrum is of independent electrons on a finer mesh, with the empty bands raised by HSE06's shift. Tauc's line is fitted where α is 30,000 to 200,000 per cm, and no gap is given where it ends well below the cells' lowest transitions. The index is at 633 nm, from ε∞ in a finite field, with that spectrum's dispersion.", "check_against_measurements": {"summary": "Against measurements on dense films and bulk glasses of oxides and oxynitrides, this method's mean error, and its root-mean-square error in a change, were: density 1% low and 5% (45 cases); Young's modulus 18% low and 21% (29 cases); index 1% high and 3% (34 cases); dielectric constant κ 3% low and 37% (76 cases); Tauc gap 13% low and 23% (31 cases, and 1 with no value). Over amorphous materials of all sorts, they were 1% high and 2% for 50 bond lengths, and 1% high and 13% for 53 coordination numbers. No formation energy or thermal conductivity was compared.", "properties": {"density": {"bar": "met", "least_change_taken_as_resolved": "12%"}, "Young's modulus": {"bar": "missed, with an error in a change of 21% (23% among films), against a bar of 11% and 64% for predicting no change", "least_change_taken_as_resolved": "26%"}, "refractive index": {"bar": "missed, with an error in a change of 4.1% among films, against a bar of 3.5% and 19% for predicting no change", "least_change_taken_as_resolved": "7%"}, "dielectric constant κ": {"bar": "missed, with an error in a change of 37% (45% among films), against a bar of 15% and 90% for predicting no change", "least_change_taken_as_resolved": "45%"}, "Tauc gap": {"bar": "missed, with an error in a change of 23%, against a bar of 9% and 39% for predicting no change", "least_change_taken_as_resolved": "26%"}, "mean bond length": {"bar": "missed, with an error in a change of 2.7% among films, against a bar of 2% and 22% for predicting no change", "least_change_taken_as_resolved": "4%"}, "mean coordination number": {"bar": "missed, with an error in a change of 13% (15% among films), against a bar of 10% and 69% for predicting no change", "least_change_taken_as_resolved": "17%"}}}, "atoms_in_the_cell": {"Al": 5, "Ca": 14, "N": 9, "O": 52, "Si": 22}, "density_g_per_cm3": 2.795, "youngs_modulus_gpa": 82.207, "mean_coordination": 4.805, "mean_bond_length_angstrom": 2.005, "formation_energy_ev_per_atom": -2.86, "static_dielectric_constant": 8.986, "refractive_index": 1.68, "tauc_gap_ev": 5.528, "bulk_modulus_gpa": 53.869, "shear_modulus_gpa": 32.997, "electronic_dielectric_constant": 2.767, "hse06_gap_between_levels_at_gamma_ev": 4.339, "failures": [], "structure_from_the_learned_potential": {"cubic_cell_side_angstrom": 11.073, "positions_angstrom": {"Al": [[9.712, 9.872, 3.844], [8.456, 10.289, 9.702], [0.037, 6.172, 7.714], [6.021, 8.562, 9.412], [9.922, 0.494, 1.278]], "Ca": [[7.075, 4.859, 3.389], [6.033, 1.054, 8.48], [5.449, 2.563, 5.5], [4.882, 1.324, 1.138], [2.823, 6.955, 9.63], [2.097, 0.765, 7.255], [8.445, 8.196, 1.554], [9.847, 2.507, 4.836], [5.725, 5.85, 7.285], [11.02, 6.849, 3.98], [1.846, 1.603, 10.544], [0.179, 10.212, 9.915], [4.809, 9.053, 6.637], [7.253, 3.254, 10.939]], "N": [[3.294, 1.052, 2.947], [8.985, 0.648, 10.748], [10.992, 1.793, 8.935], [0.735, 7.619, 10.674], [3.299, 4.045, 2.806], [2.433, 5.078, 5.248], [0.522, 9.993, 6.738], [10.878, 4.645, 8.676], [8.098, 2.176, 8.685]], "O": [[8.067, 4.807, 8.92], [0.657, 3.179, 6.548], [2.148, 10.684, 9.297], [9.063, 8.681, 6.526], [6.245, 7.894, 7.855], [3.758, 6.693, 3.515], [1.768, 6.394, 7.621], [3.839, 9.361, 2.855], [2.197, 2.958, 8.663], [4.199, 8.846, 9.458], [6.254, 3.561, 7.334], [5.055, 2.968, 10.419], [1.293, 2.772, 4.132], [6.729, 6.733, 2.208], [2.524, 10.268, 5.005], [6.521, 7.699, 10.87], [9.281, 4.945, 4.146], [7.532, 2.71, 4.249], [9.375, 10.159, 2.186], [5.708, 5.164, 0.429], [9.476, 6.107, 10.618], [1.748, 2.855, 1.444], [4.283, 7.345, 1.089], [6.754, 9.165, 5.254], [0.249, 9.243, 4.073], [0.472, 0.377, 0.714], [4.331, 0.319, 10.442], [1.702, 7.746, 5.394], [9.299, 1.658, 2.616], [5.188, 4.731, 4.65], [6.787, 2.254, 1.801], [4.909, 10.806, 4.687], [10.298, 7.459, 8.487], [10.403, 7.252, 1.931], [10.4, 6.104, 6.118], [1.175, 5.525, 1.557], [8.82, 8.279, 4.006], [9.49, 3.389, 10.624], [4.194, 10.904, 7.818], [9.285, 8.816, 10.462], [6.654, 0.654, 6.23], [3.191, 2.458, 5.887], [1.886, 7.879, 2.085], [4.529, 5.478, 9.17], [9.462, 10.921, 5.324], [7.172, 0.204, 3.532], [4.01, 7.009, 6.412], [6.764, 10.146, 9.481], [3.099, 4.737, 0.049], [8.708, 4.045, 6.519], [7.758, 6.507, 5.68], [9.404, 10.525, 8.225]], "Si": [[2.428, 2.467, 2.952], [4.584, 4.502, 10.415], [3.456, 7.846, 2.408], [1.96, 3.417, 5.564], [3.727, 10.421, 9.323], [6.528, 10.8, 4.959], [7.709, 1.696, 3.005], [10.214, 7.498, 10.075], [7.78, 3.552, 7.833], [9.47, 1.862, 9.646], [0.73, 7.118, 1.192], [9.035, 5.396, 5.658], [9.906, 10.088, 6.752], [1.197, 9.348, 5.371], [3.748, 5.145, 4.062], [9.56, 4.754, 9.709], [8.05, 8.148, 5.43], [3.549, 10.696, 3.787], [2.323, 4.419, 1.429], [0.65, 3.179, 8.31], [2.515, 6.548, 6.196], [5.827, 6.754, 0.89]]}}, "structure_relaxed_by_dft": {"cubic_cell_side_angstrom": 11.052, "positions_angstrom": {"Al": [[9.688, 9.843, 3.832], [8.434, 10.27, 9.687], [0.025, 6.157, 7.701], [6.03, 8.524, 9.369], [9.908, 0.489, 1.283]], "Ca": [[7.063, 4.836, 3.379], [6.026, 1.069, 8.467], [5.436, 2.546, 5.502], [4.893, 1.309, 1.149], [2.82, 6.944, 9.586], [2.101, 0.764, 7.245], [8.421, 8.178, 1.554], [9.821, 2.483, 4.841], [5.701, 5.826, 7.232], [10.999, 6.828, 3.958], [1.868, 1.582, 10.544], [0.165, 10.213, 9.878], [4.809, 9.055, 6.637], [7.233, 3.275, 10.91]], "N": [[3.275, 1.048, 2.93], [8.974, 0.64, 10.732], [10.99, 1.779, 8.949], [0.732, 7.61, 10.629], [3.288, 4.036, 2.806], [2.424, 5.073, 5.244], [0.517, 9.978, 6.733], [10.866, 4.633, 8.681], [8.098, 2.172, 8.67]], "O": [[8.053, 4.8, 8.908], [0.659, 3.169, 6.558], [2.148, 10.645, 9.28], [9.037, 8.666, 6.515], [6.261, 7.863, 7.808], [3.748, 6.683, 3.51], [1.751, 6.387, 7.61], [3.865, 9.343, 2.868], [2.217, 2.948, 8.663], [4.206, 8.813, 9.401], [6.237, 3.549, 7.328], [5.049, 2.945, 10.375], [1.274, 2.765, 4.135], [6.718, 6.709, 2.198], [2.523, 10.25, 5.008], [6.516, 7.668, 10.828], [9.265, 4.928, 4.12], [7.515, 2.699, 4.256], [9.343, 10.141, 2.181], [5.685, 5.146, 0.405], [9.448, 6.099, 10.618], [1.724, 2.858, 1.442], [4.28, 7.334, 1.079], [6.731, 9.143, 5.228], [0.248, 9.234, 4.057], [0.482, 0.368, 0.714], [4.32, 0.289, 10.455], [1.68, 7.731, 5.378], [9.291, 1.656, 2.618], [5.181, 4.721, 4.658], [6.783, 2.287, 1.799], [4.896, 10.818, 4.699], [10.233, 7.428, 8.465], [10.389, 7.267, 1.921], [10.387, 6.079, 6.096], [1.18, 5.537, 1.559], [8.802, 8.25, 4.0], [9.47, 3.378, 10.619], [4.194, 10.904, 7.814], [9.257, 8.806, 10.445], [6.661, 0.644, 6.233], [3.188, 2.453, 5.868], [1.891, 7.896, 2.071], [4.513, 5.467, 9.125], [9.439, 10.9, 5.303], [7.137, 0.213, 3.508], [3.992, 7.021, 6.405], [6.744, 10.12, 9.447], [3.088, 4.716, 0.039], [8.688, 4.03, 6.501], [7.739, 6.483, 5.668], [9.372, 10.519, 8.21]], "Si": [[2.409, 2.465, 2.949], [4.564, 4.479, 10.368], [3.458, 7.84, 2.405], [1.954, 3.418, 5.563], [3.728, 10.39, 9.311], [6.52, 10.782, 4.949], [7.699, 1.701, 2.998], [10.181, 7.487, 10.055], [7.767, 3.544, 7.822], [9.458, 1.859, 9.644], [0.739, 7.131, 1.176], [9.018, 5.376, 5.636], [9.88, 10.072, 6.743], [1.19, 9.332, 5.362], [3.742, 5.137, 4.06], [9.542, 4.747, 9.707], [8.023, 8.124, 5.422], [3.545, 10.683, 3.789], [2.316, 4.417, 1.428], [0.661, 3.169, 8.32], [2.501, 6.544, 6.184], [5.817, 6.731, 0.877]]}}, "run_times": ["melt and quench on the learned potential PET-MAD-S 1.6 (with VASP's single points, to correct its pressure), 6 runs (97 to 102 atoms): 7,084 to 9,636 s each on 4 vCPUs (AMD EPYC, Intel Xeon).", "r²SCAN+rVV10 relaxation in VASP, 6 runs (97 to 102 atoms): 235 to 1,463 s each on 16 vCPUs (AMD EPYC, Intel Xeon).", "r²SCAN response to a field in VASP, 4 runs (97 to 102 atoms): 692 to 1,970 s each on 16 vCPUs (AMD EPYC, Intel Xeon).", "r²SCAN+rVV10 force constants in VASP, 4 runs (97 to 102 atoms): 475 to 826 s each on 16 vCPUs (AMD EPYC, Intel Xeon).", "r²SCAN+rVV10 elastic constants in VASP, 6 runs (97 to 102 atoms): 687 to 1,558 s each on 16 vCPUs (AMD EPYC, Intel Xeon).", "HSE06 levels in VASP, 4 runs (97 to 102 atoms): 173 to 264 s each on 16 vCPUs (AMD EPYC, Intel Xeon).", "r²SCAN optical spectrum in VASP, 4 runs (97 to 102 atoms): 609 to 924 s each on 16 vCPUs (AMD EPYC, Intel Xeon)."]}